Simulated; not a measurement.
{"formula": "Y2Rh5InAl2", "space_group": "P4/mbm", "property": "Bader charges", "method": {"name": "r²SCAN, with Bader's analysis of the density", "program": "our DFT code", "known_error": "In our tests on over 100 crystals, our DFT code's and VASP's mean charges of an element differed by 0.01 e in the median, and by about 0.3 e at most, in perchlorates, where our DFT code's match a calculation with all the electrons."}, "notes": ["Sites are numbered by element in the order of the structure's list, and are given only where an element's atoms differ by 0.05 e or more.", "A Bader charge is not an oxidation state: in a salt it's usually smaller, and in an alloy it also counts how the atoms share the space.", "Our own script averages the atoms' charges, and gives any maximum of the density on a bond between two like atoms of a non-metal or metalloid to those atoms.", "Electrons between the atoms, as in an electride, count as an atom's unless the density has a maximum there."], "values": {"mean_charges_e": {"Y": 1.72, "Rh": -1.52, "In": 0.48, "Al": 1.83}, "charges_of_unlike_sites_e": {"Rh1": -1.97, "Rh2": -1.4}, "mean_basin_volumes_Å3": {"Y": 14.4, "Rh": 22.5, "In": 17.2, "Al": 5.9}}, "structure": {"cell": {"a": 9.924, "c": 3.458}, "sites": [["Y", "4g", 0.1756, 0.6756, 0], ["Rh", "2c", 0, 0.5, 0.5], ["Rh", "8j", 0.0682, 0.2105, 0.5], ["In", "2a", 0, 0, 0], ["Al", "4g", 0.3776, 0.8776, 0]], "relaxed_in": "r²SCAN", "starting_structure": "a calculated one from the Alexandria database"}, "ground_state": {"method": "r²SCAN", "program": "our DFT code", "energy_above_hull_meV_per_atom": 75, "magnetic_order": "none"}, "run_times": {"this_property": ["Our DFT code, r²SCAN single point with Bader charges (20 atoms, 252 k-points): 36 s on 16 vCPUs (Intel Xeon)."]}}